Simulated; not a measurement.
{"film": "amorphous InGaZnO₄", "defect": "one H in an oxygen vacancy", "series": "Single H atoms in oxygen vacancies in amorphous InGaZnO₄, from site to site", "method": "Plane-wave PAW DFT in our DFT code, at the one k-point (¼, ¼, ¼) and at the film's own fixed lattice. r²SCAN found the structures, with the middle of a smooth cutoff at 330 eV in the searches and then at 540 eV. HSE06, DD-PBE0 and HISS are single points at those structures, at 510 eV. DD-PBE0 has 1/ε∞ = 0.276 of exact exchange, by the film's calculated ε∞, and HISS is a double range-separated hybrid. An even number of electrons was relaxed without spin, and then tested for a lower magnetic state in r²SCAN, but in the hybrids only at saddles with a narrow gap. \"HSE06, relaxed\" is no single point, but has each structure converged again in HSE06. At each charge DFT relaxed starting structures about the site, and for a full shell that stayed there a learned potential proposed more. The lowest form at the site was taken, which needn't be the lowest in the cell. Where hops were searched, it then settled, step by step, into any lower minimum that it reaches with its electrons kept, either over less than 0.2 eV or, if that minimum is no hop away, by a way no higher than its lowest hop. Values are for the settled form unless they say otherwise. Only forms with the H on metal were searched, and a hydroxyl beside trapped electrons may lie lower. Further electrons count as the defect's if a metal within 4.2 Å of the H has a good share of them, so their trap may be a new bond beside it. Some starts at −1 moved metals or an O by 1 to 3 Å to make room for one, and how fast such a form arises is unknown. The learned potential followed up only the first round of those starts, and only where that gave a new or lower form. A formation energy has the Fermi level at the conduction edge, counts O from ½O₂ and H from ½H₂ at rest, and has Kumagai and Oba's correction for a charge's images. A level (q/q′) is the Fermi level at which those charges tie. Levels are counted from the same method's conduction edge in the perfect cell, with its atoms at rest, so a negative one is in the gap and a positive one in the band. That edge is at Γ, from a 2×2×2 mesh. Electrons that spread over more than a quarter of the atoms are the band's, and give no value. Atoms' shares and charges, lengths and harmonic wavenumbers are r²SCAN's. A free energy adds the ideal gas and three modes for each atom that comes or goes, and no other change in the film's vibrations or edges. To see whether the glass itself had relaxed, each full shell's form was undone, with any missing O put back in the best of up to 25 holes. A form one hop away wasn't, and may include such a gain. It's the end of one of the lowest few hops, and others may end lower. In, Ga and Zn count as bonded to O within 2.65, 2.35 and 2.5 Å, and to H within 2.45, 2.2 and 2.25. A bond to O is broken or made if it passes that by 0.15 Å on both sides. Coordinates are in Å from the O, the vacant site, the H or the middle of two H.", "film's_making": "The film is modelled by 8 cubic, periodic and stoichiometric cells of 168 atoms, with no surface and no hydrogen of their own. A learned potential cooled each from a melt, at 10 K/ps from 1,900 to 700 K, at no pressure. r²SCAN relaxed the cells to zero pressure, though a cube keeps a shear stress of about 1 GPa, and aged them: it put a vacancy (neutral, and +2) or a proton at each O, or a hydride beside each metal atom, relaxed, undid that and relaxed again, and kept any form that was over 0.04 eV lower with no O–O or metal–metal bond. A wider search can still find lower ones. A sputtered or ALD film isn't made so, and its structure may differ.", "known_errors": "At 34 sites r²SCAN's search was repeated with twice the effort and another seed. Of their 60 forms, 49 kept their energy within 0.05 eV. Seven came out lower, by up to 0.4 eV (about 30% of r²SCAN's gap), and four higher, by up to 0.75. Forms in five compositions were relaxed again in cells eight times as large, in r²SCAN at the lower cutoff and with no new search. Some bare vacancies then gave their electrons to the band, and fell by 0.4 to 1.5 eV (30% of r²SCAN's gap or more), so the small cell can hold forms that a film wouldn't. They were all three neutral ones whose filled level lay within 0.3 eV of the conduction edge, three of 13 from there to 0.7, and seven of nine at +1 within 0.6, but none of 13 deeper forms. With electrons kept at the defect, 39 levels moved by 0.05 eV (root mean square; 4% of that gap), and 81 formation energies by 0.06, but 20 others, in which more than five atoms move over 0.5 Å, by 0.18 (15%). At the same structures, 16 r²SCAN levels differed in VASP by 0.04 eV, and 40 formation energies by 0.07 (root mean squares; 3 and 5% of the gap). From each method's conduction edge, 29 levels lay on average 0.57 eV higher in r²SCAN than in the RPA with G₀W₀'s edge, and 0.40 higher in HSE06 (19 and 14% of G₀W₀'s gap). DD-PBE0's and HISS's differed from the RPA's by 2 and 5% of it (root mean squares), though their gaps are 17% wider. Those tests were made before starts that rearrange the film were added at −1. With about twice the starts, that form's energy then stayed within 0.05 eV at 11 of 16 sites, fell at two, by up to 0.7 eV (about half of r²SCAN's gap), and rose at three, by up to 0.5. In cells eight times as large, 20 forms with two electrons trapped beside one H were relaxed again too. Five of the nine whose filled level lay over r²SCAN's conduction edge or within 0.3 eV of it gave them to the band, but none of 11 deeper ones. With their electrons kept, their levels moved by 0.05 eV (root mean square; 3% of r²SCAN's gap). ", "lab_check": "We found no measured thermodynamic level or formation energy of this defect in an amorphous film, so those and their trends with composition are unchecked. In crystalline ZnO, r²SCAN makes H on an O site a shallow donor, as is observed. Five of hydrogen's harmonic wavenumbers in crystalline ZnO and In₂O₃ were 5.3% from measured ones in r²SCAN (root mean square, with the stretches' anharmonicity taken out), which just misses our bar of 5%. This defect's two were 8% low and 5% high. HSE06's gap of amorphous InGaZnO₄ is 21% under measured ones, and DD-PBE0's and HISS's are 8 to 9% over.", "cell": {"atoms": "In24 Ga24 Zn24 O96", "side_Å": 12.92, "film's_density_g/cm³": 5.84}, "site": "cell 8, site 121 (GaZn2), an O that was chosen at random, apart from its cell's others", "that_O_in_the_perfect_film": {"its_metals_(and_how_many_O_each_has)": "Ga at 1.80 Å (4 O), Zn at 1.92 Å (4 O), Zn at 1.98 Å (5 O)", "Bader_charge_e": -1.31, "electron's_potential_energy_over_the_mean_at_O_eV": 0.68, "atoms_within_3.5_Å_xyz": "O 0.00 0.00 0.00; Ga 1.59 0.01 0.84; Zn -1.47 1.16 0.44; Zn -0.83 -0.95 -1.52; O -2.26 0.78 -1.31; O 2.79 0.24 -0.56; O 1.52 1.53 1.95; O -1.62 -2.41 -0.43; O 0.96 -1.68 -2.44; Ga 2.25 -0.48 -2.22; O 2.23 -1.42 1.82; O -3.09 -0.03 1.07; O -1.55 1.89 2.27; Ga -2.92 -1.81 0.66"}, "cell's_gap_eV": {"r²SCAN": 1.45, "HSE06": 2.57, "DD-PBE0": 3.51, "HISS": 3.45, "HSE06, relaxed": 2.63}, "calculated_static_permittivity_in_the_correction": 13.1, "charges": [{"charge": "+1", "starting_structures": "28", "hydrogen_is": "H on metal", "hydrogen": [{"nearest_O_Å": 2.707, "its_metals": "Ga at 1.60 Å (3 O)", "Bader_charge_e": -0.44}], "from_the_chosen_site_Å": 0.45, "film's_change": {"furthest_move": "Zn by 0.44 Å", "bonds_made": "1 Zn–O"}, "atoms_within_3.5_Å_xyz": "H 0.00 0.00 0.00; Ga 1.54 0.09 0.41; Zn -1.59 1.62 -0.04; Zn -0.96 -0.84 -2.13; O 1.56 1.68 1.44; O -1.49 -2.21 -0.83; O -2.04 0.83 -1.74; O 2.60 0.33 -1.08; O 2.29 -1.31 1.36; O -3.02 0.13 0.59; O -1.47 1.97 1.87; Zn 0.19 1.44 2.91; Ga -2.84 -1.66 0.24; O 0.79 -1.46 -2.89", "H's_wavenumbers_cm⁻¹": [1746, 649, 576], "formation_energy_eV": {"r²SCAN": 2.73, "HSE06": 2.82, "DD-PBE0": 3.25, "HISS": 3.44, "HSE06, relaxed": 2.84}, "of_which_the_images'_correction_in_r²SCAN_eV": 0.11, "to_add_for_a_free_energy_eV": {"for its O, against 0.2 bar of O₂": {"100 °C": -0.38}, "for its H, against 0.05 bar of H₂": {"100 °C": 0.3, "250 °C": 0.41}, "note": "Those two gases can't be in equilibrium together. In H₂, water sets a far lower potential for O, which wasn't calculated."}}, {"charge": "0", "starting_structures": "11, of which 11 gave electrons to the conduction band", "no_form": "r²SCAN found none here, and the hybrids weren't tried."}, {"charge": "−1", "starting_structures": "71, of which 53 gave electrons to the conduction band, 2 trapped their charge elsewhere in the film and 1 went to another place or bonding", "hydrogen_is": "H on metal", "hydrogen": [{"nearest_O_Å": 2.74, "its_metals": "Ga at 1.61 Å (3 O), Zn at 2.02 Å (2 O)", "Bader_charge_e": -0.45}], "trapped_electrons": {"of_the_highest_filled_level": "In with 4 O has 23% (and gains 0.68 e), Zn with 2 O has 20% (and gains 0.46 e)", "closest_of_those_metals": "In–Zn at 2.75 Å, against 3.80 in the perfect film"}, "from_the_chosen_site_Å": 0.58, "film's_change": {"furthest_move": "O by 1.14 Å", "move_over_0.5_Å": "2 O and 2 Zn", "bonds_broken": "4 In–O and 2 Zn–O", "bonds_made": "1 In–O, 2 Ga–O and 1 Zn–O"}, "atoms_within_3.5_Å_xyz": "H 0.00 0.00 0.00; Ga 1.57 0.13 0.32; Zn -0.81 1.82 -0.33; Zn -0.95 -0.76 -2.20; O -1.88 0.96 -1.75; O 1.69 1.43 1.65; O 2.43 0.53 -1.27; O -1.53 -2.16 -0.96; O 2.28 -1.35 1.17; O -1.51 2.08 1.60; O -3.15 0.05 0.51; Zn 0.10 1.61 2.78; Zn 1.18 -1.42 2.77; Ga -2.92 -1.71 0.11; O 0.77 -1.35 -3.02", "H's_wavenumbers_cm⁻¹": [1714, 736, 640], "trapped_electrons'_Kohn–Sham_level_eV": {"r²SCAN": -0.21, "HSE06": -0.76, "DD-PBE0": -1.6, "HISS": -1.24, "HSE06, relaxed": -0.88}, "formation_energy_eV": {"r²SCAN": 4.39, "HSE06": 4.05, "DD-PBE0": 3.72, "HISS": 4.14, "HSE06, relaxed": 4.0}, "of_which_the_images'_correction_in_r²SCAN_eV": 0.07, "to_add_for_a_free_energy_eV": {"for its O, against 0.2 bar of O₂": {"100 °C": -0.38}, "for its H, against 0.05 bar of H₂": {"100 °C": 0.31}, "note": "Those two gases can't be in equilibrium together. In H₂, water sets a far lower potential for O, which wasn't calculated."}}], "level_(+1/−1)_from_the_conduction_edge_eV": {"r²SCAN": 0.83, "HSE06": 0.62, "DD-PBE0": 0.23, "HISS": 0.35, "HSE06, relaxed": 0.58}, "stable_charge_at_the_conduction_edge,_before_any_hop": {"r²SCAN": "+1", "HSE06": "+1", "DD-PBE0": "+1", "HISS": "+1", "HSE06, relaxed": "+1"}, "those_methods_agree_on_it": true, "formation_energy_of_this_site's_vacancy_with_no_H,_before_any_settling_elsewhere,_by_charge_eV": {"+2": {"r²SCAN": 2.53, "HSE06": 2.73, "DD-PBE0": 3.57, "HISS": 3.72, "HSE06, relaxed": 2.79}, "0": {"r²SCAN": 3.44, "HSE06": 3.36, "DD-PBE0": 3.43, "HISS": 3.84, "HSE06, relaxed": 3.36}}, "energy_of_filling_it_from_H₂,_for_each_H,_with_electrons_at_the_conduction_edge_eV": {"from charge 0 to +1": {"r²SCAN": -0.72, "HSE06": -0.54, "DD-PBE0": -0.18, "HISS": -0.4, "HSE06, relaxed": -0.51}, "from charge +2 to +1": {"r²SCAN": 0.2, "HSE06": 0.09, "DD-PBE0": -0.32, "HISS": -0.27, "HSE06, relaxed": 0.06}}, "notes": ["At charge −1, in r²SCAN, the highest filled level lies over the conduction edge or within 0.3 eV of it, so in a larger cell the band may take its electrons."], "note_on_the_runs": "A run of rough relaxations has up to four, with the time of all and the steps of the longest.", "run_times": ["rough r²SCAN relaxations of a search, in our DFT code, 14 runs (168 atoms): 45 to 307 s each on 8 vCPUs (AMD EPYC).", "relaxations with a learned potential, and not DFT, 2 runs (168 atoms): 4 to 10 s each on one shared H100.", "rough r²SCAN relaxations of a search, in our DFT code, 34 runs (168 atoms): 135 to 2,325 s each on 4 vCPUs (AMD EPYC, Intel Xeon).", "r²SCAN relaxation and single point, in our DFT code, 2 runs (168 atoms): 247 to 255 s each on 8 vCPUs (AMD EPYC).", "single points in HSE06, DD-PBE0, HISS, with the search for lower states, in our DFT code, 2 runs (168 atoms): 42 to 57 s each on one H200.", "HSE06 relaxation and single point, in our DFT code, 2 runs (168 atoms): 29 to 31 s each on one H200.", "r²SCAN force constants by finite differences, in our DFT code, 3 runs (168 atoms): 241 to 276 s each on 8 vCPUs (AMD EPYC, Intel Xeon).", "single points in HSE06, DD-PBE0, HISS, with the search for lower states, in our DFT code (168 atoms): 76 s on one H100.", "HSE06 relaxation and single point, in our DFT code (168 atoms): 29 s on one H100.", "the molecule O₂ in each method, in our DFT code (2 atoms): 231 s on 8 vCPUs (AMD EPYC).", "the molecule H₂ in each method, in our DFT code (2 atoms): 114 s on 8 vCPUs (AMD EPYC).", "r²SCAN relaxation and single point, in our DFT code (168 atoms): 18 s on one H100.", "single points in r²SCAN, HSE06, DD-PBE0, HISS, with the search for lower states, in our DFT code (168 atoms): 133 s on one H100.", "single points in HSE06, with the search for lower states, in our DFT code (168 atoms): 36 s on one H200."]}